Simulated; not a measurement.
{"formula": "PtCu2Zn6", "space_group": "P-3m1", "property": "electric field gradients and quadrupole couplings", "method": {"name": "r²SCAN", "program": "dft", "known_error": "These runs use's own PAW data, which differ from the ground state's."}, "notes": ["The gradients are for atoms at rest. Vzz is the tensor's principal value of largest size. A coupling is the size of eQVzz/h, for the isotope's tabulated quadrupole moment Q (Stone, IAEA, INDC(NDS)-0833, 2021). A site's number counts its element's sites in the structure's order.", "Spin–orbit coupling is left out, which can move the gradients at and beside Pt. In our tests it moved some heavy elements' by next to nothing, and Bi's in Bi₂Se₃ by over half.", "We haven't compared a gradient at Pt with measurement, so the known error doesn't cover it."], "caution": "Some of these results are doubtful; see the notes after them.", "values": {"sites": {"Pt": {"Vzz_1e21_V_per_m2": -5.71, "asymmetry": 0.0, "Vzz_axis": "along c (towards a neighbouring Zn)"}, "Cu": {"Vzz_1e21_V_per_m2": -0.21, "asymmetry": 0.0, "isotope": "63Cu", "quadrupole_coupling_size_MHz": 1.13, "highest_NQR_line_MHz": 0.567}, "Zn1": {"Vzz_1e21_V_per_m2": -2.82, "asymmetry": 0.0, "isotope": "67Zn", "quadrupole_coupling_size_MHz": 8.3, "highest_NQR_line_MHz": 2.49}, "Zn2": {"Vzz_1e21_V_per_m2": -0.19, "asymmetry": 0.0, "isotope": "67Zn", "quadrupole_coupling_size_MHz": 0.556, "highest_NQR_line_MHz": 0.167}, "Zn3": {"Vzz_1e21_V_per_m2": 3.42, "asymmetry": 0.0, "isotope": "67Zn", "quadrupole_coupling_size_MHz": 10.1, "highest_NQR_line_MHz": 3.03}}}, "structure": {"cell": {"a": 4.213, "c": 7.844}, "sites": [["Pt", "1a", 0, 0, 0], ["Cu", "2d", "1/3", "2/3", 0.2133], ["Zn", "2c", 0, 0, 0.3292], ["Zn", "2d", "1/3", "2/3", 0.5416], ["Zn", "2d", "1/3", "2/3", 0.8814]], "relaxed_in": "r²SCAN", "starting_structure": "a calculated one from the Alexandria database"}, "ground_state": {"method": "r²SCAN", "program": "dft", "energy_above_hull_meV_per_atom": 72, "magnetic_order": "none"}, "notes_on_the_results": {"notes": ["At Pt, a coarser mesh of k-points changes the gradient by 9%.", "By Löwdin's projections in the DFT code, Pt's d orbitals hold 9.38 electrons, and dxy + dx²−y² − (dxz + dyz)/2 − dz² is +0.02, with z along the axis of Vzz. These counts move charge from anions to cations, so they compare only between sites with like neighbours, and to about 0.03 electron. A positive imbalance makes Vzz more positive, but uneven p orbitals, which aren't counted, often outweigh it.", "The gradient at Pt is what is left of large parts that cancel.", "At Cu, Zn1, Zn2 and Zn3, a coarser mesh of k-points may change the gradient by up to a quarter, or by 0.04 × 10²¹ V/m² where it is small."]}, "run_times": {"this_property": ["r²SCAN single point with electric field gradients (9 atoms, 3,993 k-points): 36 s on 4 vCPUs (Intel Xeon).", "r²SCAN single point with electric field gradients on a coarser k-mesh as a check (9 atoms, 1,800 k-points): 44 s on 4 vCPUs (Intel Xeon).", "r²SCAN single point (9 atoms, 972 k-points): 27 s on 4 vCPUs (AMD EPYC).", "Together these used 7.1 vCPU-minutes."]}}